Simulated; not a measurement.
{"formula": "Cs2CeInBr6", "space_group": "Pmmn", "property": "electric field gradients and quadrupole couplings", "method": {"name": "r²SCAN+U (U = 1 eV on Ce)", "program": "dft", "known_error": "In our tests on 74 crystals, none a known magnet or with a U, 83 quadrupole couplings lay typically 10% from the measured ones, but small ones can be far off, and in four salts with nearly degenerate d orbitals Fe's Mössbauer splittings were mostly 1.6 to 3 times too large."}, "notes": ["The gradients are for atoms at rest. Vzz is the tensor's principal value of largest size. A coupling is the size of eQVzz/h, for the isotope's tabulated quadrupole moment Q (Stone, IAEA, INDC(NDS)-0833, 2021). A site's number counts its element's sites in the structure's order.", "Spin–orbit coupling is left out, which can move the gradients at and beside Ce and In. In our tests it moved some heavy elements' by next to nothing, and Bi's in Bi₂Se₃ by over half.", "The gradients are those of the magnetic state, whose order, uneven filling of the orbitals or slight distortion can give a site a gradient or an asymmetry that the structure's symmetry forbids. Where it makes a site's atoms differ, the largest is given. An NQR line leaves out the hyperfine field of that order, which would split it.", "The remaining notes are on the crystal's structure and ground state.", "In our tests on UO₂, CeO₂ and CeF₃, the gap in r²SCAN+U was about 1 to 3 eV too narrow (against the measured gaps in Chen and Kaltsoyannis, J. Phys. Chem. C 126, 11426, 2022; Lukens et al., Chemical Science, 2023; and Itoh et al., Journal of Luminescence, 2009).", "r²SCAN+U can choose the wrong magnetic order, or give one to a crystal that really has none."], "caution": "Some of these results are doubtful; see the notes after them.", "values": {"sites": {"Cs": {"Vzz_1e21_V_per_m2": -2.34, "asymmetry": 0.77, "isotope": "133Cs", "quadrupole_coupling_size_MHz": 0.194, "highest_NQR_line_MHz": 0.039}, "Ce": {"Vzz_1e21_V_per_m2": null}, "In": {"Vzz_1e21_V_per_m2": 1.55, "asymmetry": 0.81, "isotope": "115In", "quadrupole_coupling_size_MHz": 29.0, "highest_NQR_line_MHz": 4.56}, "Br1": {"Vzz_1e21_V_per_m2": 7.81, "asymmetry": 0.26, "Vzz_axis": "along its bonds to Ce and In", "isotope": "79Br", "quadrupole_coupling_size_MHz": 58.3, "highest_NQR_line_MHz": 29.4}, "Br2": {"Vzz_1e21_V_per_m2": 8.36, "asymmetry": 0.01, "Vzz_axis": "along its bonds to Ce and In", "isotope": "79Br", "quadrupole_coupling_size_MHz": 62.4, "highest_NQR_line_MHz": 31.2}, "Br3": {"Vzz_1e21_V_per_m2": 7.31, "asymmetry": 0.09, "Vzz_axis": "towards a neighbouring Ce", "isotope": "79Br", "quadrupole_coupling_size_MHz": 54.6, "highest_NQR_line_MHz": 27.3}}}, "structure": {"origin_choice": 2, "cell": {"a": 8.235, "b": 12.038, "c": 9.044}, "sites": [["Cs", "4e", 0.25, 0.5287, 0.2005], ["Ce", "2a", 0.25, 0.25, 0.7835], ["In", "2b", 0.25, 0.75, 0.7154], ["Br", "4e", 0.25, 0.0087, 0.7938], ["Br", "4f", 0.0059, 0.25, 0.0191], ["Br", "4f", 0.5114, 0.25, 0.5712]], "relaxed_in": "r²SCAN+U (U = 1 eV on Ce)", "starting_structure": "a calculated one from the Alexandria database"}, "ground_state": {"method": "r²SCAN+U", "program": "dft", "energy_above_hull_meV_per_atom": 40, "magnetic_order": "ferromagnetic", "kind_of_order_is_decided_in_this_method": false}, "notes_on_the_results": {"notes": ["In 10²¹ V/m², Vzz comes out as −0.97 (asymmetry 0.56) at Ce. That isn't given as a value, since the f shell may be partly filled, and this calculation can't be relied on for which of its orbitals are filled.", "By Löwdin's projections, Br1's p orbital along the axis of Vzz holds 1.73 electrons, and the two across it 1.85 each on average; Br2's p orbital along the axis of Vzz holds 1.73 electrons, and the two across it 1.85 each on average; Br3's p orbital along the axis of Vzz holds 1.73 electrons, and the two across it 1.86 each on average. These counts move charge from anions to cations, so they compare only between sites with like neighbours, and to about 0.03 electron. In our tests an imbalance of under 0.2 electron followed the gradient poorly.", "Where the asymmetry is near 1, Vzz's sign and axis say little.", "The remaining notes are on the crystal's structure and ground state.", "The magnetic order is undecided, since the lowest states are too close to rank with confidence. The spins lie 8.2 Å or more apart and hardly couple, so they would be paramagnetic at all but the lowest temperatures.", "The electrons with a U may settle in several states, and this is the lowest that a search found in this cell."]}, "run_times": {"this_property": ["r²SCAN+U single point with electric field gradients (20 atoms, 54 k-points, spin-polarised): 25 s on 16 vCPUs (AMD EPYC).", "r²SCAN+U single point (20 atoms, 54 k-points, spin-polarised): 88 s on 16 vCPUs (Intel Xeon).", "Together these used 30 vCPU-minutes."]}}